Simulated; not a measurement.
{"material": "amorphous SiO₂/largely crystalline HfO₂ with an oxide layer of 50% Al and 50% Tm", "family": "dipole layers between amorphous silica and largely crystalline hafnia", "design": {"dopant": "Tm", "codopant": "Al", "share": 50}, "added_cations_1e14_per_cm2": {"Al": 3.63, "Tm": 3.63}, "method": "Learned potentials made this structure. NEP89 quenched the two films, and PET-MAD relaxed them, and then, with every mass set to 25 u, melted the middle of the stack at 5000 K, held it at 3200 K for 4.5 ps, cooled it to 1400 K in 9 ps and then to 100 K, and relaxed it. r²SCAN in our DFT code at 500 eV (PAW, Γ point, dipole correction) then relaxed it for up to 12 steps, towards 0.12 eV/Å. Atoms tagged 0 stayed where the potentials put them, and those tagged 2 moved as one body. The undoped stacks' and crystalline oxides' values were calculated beforehand in our DFT code, with the same PAW files. A threshold shift is the vacuum step of a blank, which is the same stack with a layer of HfO₂, less this stack's. The learned potential is poor for open 4f shells, so it melted Lu in place of Tm, and only the DFT relaxation tells the two apart. There Tm is trivalent, with its 4f electrons held in the core, so their levels are left out of the gap.", "check_against_measurements": "This method missed its check: for six elements, differences between mean shifts were 0.32 V off, where 0.25 was allowed and predicting no change gives 0.44. That supports a large change's direction, and not its size. The other quantities are unchecked. Measured with Al alone, in other stacks: +40 mV for each 10¹⁴/cm² (Suarez-Segovia et al., IEEE Electron Device Letters), and +0.12 V for 0.56 nm of its oxide (Zheng et al., IEEE Transactions on Electron Devices, 2022). No measured shift was compared for Tm.", "limits": "There is no silicon channel, gate metal or fixed charge, and the layer was put at the interface by hand. The potentials have no explicit long-range electrostatics. PET-MAD's energies favour large dipoles more than r²SCAN's do, so it probably exaggerates differences between layers. The slab's free faces can set its gap. The melt's height is fixed by an assumed volume for each oxide, which the added thickness mostly repeats.", "note": "This is one small glass. Its step scatters from glass to glass by 0.6 to 1.2 V, depending on the layer, so only the mean of many is a prediction. A state's shares are as our DFT code divides it among the atoms, and another division would give other shares.", "caution": "Some of these results are doubtful; see the notes after them.", "zero_of_the_shifts": "The blank only adds HfO₂ to HfO₂, which should shift nothing, yet its vacuum step lies 0.26 ± 0.05 V from that of the stack with no layer, for an unknown cause. So the zero of these shifts is unsure by about that much, and those from the blank were mostly more negative than the measured ones. This layer's mean shift is negative from the blank and positive from the stack with no layer, so the calculation doesn't show which way it moves a threshold.", "threshold_shift_of_all_cells_V": {"mean": -0.088, "standard_error": 0.086, "cells": 127, "mean_from_the_stack_with_no_layer": 0.173}, "r2SCAN": {"vacuum_step_hafnia_less_silica_eV": -2.115, "slab_gap_eV": 4.038, "highest_filled_state_shares": {"O": 0.95, "Si": 0.0, "Hf": 0.01, "Al": 0.02, "Tm": 0.02}, "lowest_empty_state_shares": {"O": 0.39, "Si": 0.0, "Hf": 0.61, "Al": 0.0, "Tm": 0.0}, "threshold_shift_V": 0.523, "largest_force_left_eV_per_angstrom": 0.084, "dopants": {"Al": {"effective_coordination_number": 4.35, "oxygen_bond_angstrom": 1.821, "share_of_its_oxygens_on_Si": 0.44, "share_of_its_oxygens_on_Hf": 0.44}, "Tm": {"effective_coordination_number": 4.59, "oxygen_bond_angstrom": 2.194, "share_of_its_oxygens_on_Si": 0.5, "share_of_its_oxygens_on_Hf": 0.31}}, "Si_O_Si_bridges": 42, "oxygens_on_one_Si": 12, "O_O_bonds": 0}, "structure_from_the_learned_potentials": {"cell_angstrom": [10.5, 10.5, 29.0], "elements": "O O O Si O Si O Si O O O Si Si O Si O Si O O Si O O O Si Si O O O Si Si O Si O Si O Si O Si O Si O O Si O Si O O O O Si O O O O O O O O O O Si O Si O Si O O O O O Si O O O O O Hf O Hf Hf Hf Hf O O O O Hf O O Hf O O Hf O O Hf O O Hf O O O Hf O O O O Hf O Hf Hf O O O Hf O Hf O Hf O Hf O O Hf O O O O O O O O O O Hf Hf O Hf O Hf O O Hf O Al O Tm Tm O O O O Al Tm O Tm O Al O O O Al O O", "tags": "00010110010111000001011011011100011010101001101101001010110000110101000111112111221121212222221222112111212122122211121211122221211211212212211211111111111111111111", "positions_angstrom": [[5.747, 2.725, 7.839], [1.735, 3.892, 5.87], [0.318, 4.396, 8.017], [6.494, 2.835, 9.271], [6.294, 5.914, 7.699], [5.032, 3.114, 11.88], [1.85, 3.79, 10.162], [0.259, 4.372, 6.39], [9.318, 0.576, 5.609], [9.083, 4.276, 13.19], [5.131, 6.697, 5.603], [0.242, 8.117, 12.318], [0.765, 4.835, 9.509], [1.123, 4.261, 12.624], [8.843, 1.992, 6.269], [10.344, 5.91, 5.986], [7.461, 5.685, 8.801], [9.013, 8.357, 6.249], [1.593, 8.544, 7.973], [6.847, 8.212, 10.758], [6.5, 4.325, 5.648], [5.586, 8.867, 9.968], [9.712, 9.194, 12.852], [5.953, 2.95, 6.25], [1.585, 7.91, 9.517], [6.488, 8.148, 12.319], [3.918, 0.04, 8.836], [10.041, 4.833, 10.613], [10.204, 5.001, 12.248], [4.223, 8.946, 9.179], [9.634, 3.344, 5.779], [9.035, 6.769, 6.451], [1.346, 0.962, 8.641], [2.152, 3.38, 11.715], [4.964, 1.469, 12.199], [6.416, 5.857, 6.07], [0.554, 8.337, 10.702], [2.049, 9.017, 6.49], [7.15, 1.461, 9.805], [10.226, 0.905, 8.672], [7.212, 6.725, 10.074], [4.352, 7.884, 7.942], [3.193, 3.701, 6.598], [1.441, 6.302, 9.368], [9.121, 3.354, 14.549], [0.735, 9.336, 5.633], [3.023, 8.374, 10.108], [3.658, 3.939, 12.201], [9.304, 1.963, 7.838], [8.16, 0.505, 10.709], [8.743, 6.346, 8.023], [9.842, 10.011, 7.945], [1.573, 8.235, 13.292], [4.4, 3.028, 5.685], [7.954, 9.413, 10.487], [3.531, 5.275, 7.08], [5.385, 3.342, 10.341], [2.215, 1.803, 12.012], [7.236, 1.981, 5.934], [2.794, 10.474, 6.598], [9.833, 9.723, 6.345], [7.792, 6.409, 5.495], [2.159, 9.265, 14.395], [7.938, 0.953, 12.273], [3.943, 6.858, 6.706], [9.666, 0.899, 10.194], [7.516, 4.09, 9.118], [10.236, 6.578, 12.536], [2.828, 7.73, 5.892], [3.059, 2.506, 7.721], [2.815, 0.906, 7.95], [2.593, 8.602, 15.83], [3.985, 3.018, 18.087], [7.558, 2.85, 17.817], [0.639, 2.55, 17.638], [7.529, 8.387, 18.051], [0.48, 5.641, 23.074], [0.427, 7.886, 17.748], [9.121, 4.237, 17.938], [0.304, 1.508, 19.358], [2.231, 8.306, 21.97], [7.479, 5.642, 23.074], [9.252, 4.156, 15.915], [4.57, 5.498, 17.046], [7.481, 6.894, 21.491], [5.789, 2.824, 19.793], [9.229, 8.305, 21.972], [5.693, 3.162, 16.035], [7.478, 4.17, 21.687], [5.726, 3.054, 21.976], [0.479, 9.42, 21.687], [9.228, 4.494, 23.502], [7.481, 0.39, 23.08], [7.477, 1.644, 21.499], [3.522, 9.892, 13.639], [0.48, 0.389, 23.081], [5.734, 9.742, 23.502], [2.229, 4.492, 23.504], [2.125, 3.972, 18.02], [2.166, 2.454, 19.789], [7.482, 9.423, 21.683], [5.685, 8.06, 19.809], [7.502, 6.777, 19.35], [7.887, 2.215, 14.661], [5.724, 1.686, 23.453], [3.368, 2.195, 14.469], [2.228, 6.934, 23.442], [0.432, 6.63, 19.379], [5.729, 6.937, 23.444], [3.978, 5.642, 23.072], [5.833, 4.1, 17.915], [3.976, 4.169, 21.684], [9.227, 9.741, 23.505], [9.231, 1.684, 23.453], [2.216, 8.983, 17.857], [9.325, 8.039, 19.84], [5.668, 9.353, 18.043], [2.227, 1.682, 23.455], [9.395, 9.284, 17.893], [5.727, 4.496, 23.498], [4.125, 1.526, 19.405], [5.72, 5.5, 19.537], [3.979, 7.824, 17.859], [2.227, 3.052, 21.979], [0.479, 6.893, 21.489], [3.98, 6.894, 21.489], [2.232, 9.74, 23.5], [5.566, 8.557, 16.125], [9.232, 6.935, 23.446], [9.032, 0.322, 19.19], [2.208, 8.062, 19.766], [0.479, 1.642, 21.497], [0.456, 5.163, 17.943], [3.678, 10.444, 18.188], [9.227, 3.054, 21.978], [4.076, 6.595, 19.465], [3.976, 1.643, 21.497], [5.732, 8.306, 21.97], [7.48, 5.444, 17.734], [3.982, 0.389, 23.08], [3.984, 9.422, 21.686], [9.159, 5.566, 19.587], [7.374, 1.467, 19.294], [0.479, 4.169, 21.687], [4.492, 7.115, 16.23], [2.426, 5.454, 19.423], [4.226, 4.257, 14.914], [5.404, 8.724, 13.98], [9.178, 10.017, 16.133], [4.53, 6.617, 14.571], [1.203, 0.043, 14.712], [9.268, 2.839, 19.751], [6.644, 1.662, 13.266], [9.492, 0.224, 14.194], [2.385, 4.041, 16.063], [1.547, 2.112, 15.51], [6.137, 0.504, 14.526], [3.446, 1.111, 13.095], [10.343, 2.287, 14.353], [6.088, 3.42, 13.06], [0.854, 10.381, 18.311], [6.584, 1.609, 15.909], [5.773, 0.257, 19.677], [6.596, 0.582, 17.366]]}, "structure_after_r2SCAN": {"cell_angstrom": [10.5, 10.5, 29.0], "elements": "O O O Si O Si O Si O O O Si Si O Si O Si O O Si O O O Si Si O O O Si Si O Si O Si O Si O Si O Si O O Si O Si O O O O Si O O O O O O O O O O Si O Si O Si O O O O O Si O O O O O Hf O Hf Hf Hf Hf O O O O Hf O O Hf O O Hf O O Hf O O Hf O O O Hf O O O O Hf O Hf Hf O O O Hf O Hf O Hf O Hf O O Hf O O O O O O O O O O Hf Hf O Hf O Hf O O Hf O Al O Tm Tm O O O O Al Tm O Tm O Al O O O Al O O", "tags": "00010110010111000001011011011100011010101001101101001010110000110101000111112111221121212222221222112111212122122211121211122221211211212212211211111111111111111111", "positions_angstrom": [[5.747, 2.725, 7.839], [1.735, 3.892, 5.87], [0.318, 4.396, 8.017], [6.483, 2.86, 9.247], [6.294, 5.914, 7.699], [4.964, 3.124, 11.738], [1.845, 3.773, 10.085], [0.259, 4.372, 6.39], [9.318, 0.576, 5.609], [8.982, 4.218, 12.918], [5.131, 6.697, 5.603], [0.165, 8.072, 12.174], [0.803, 4.86, 9.457], [1.062, 4.258, 12.52], [8.843, 1.992, 6.269], [10.344, 5.91, 5.986], [7.461, 5.685, 8.801], [9.013, 8.357, 6.249], [1.593, 8.544, 7.973], [6.882, 8.219, 10.693], [6.5, 4.325, 5.648], [5.547, 8.843, 10.012], [9.648, 9.161, 12.687], [5.953, 2.95, 6.25], [1.594, 7.893, 9.481], [6.646, 8.17, 12.27], [3.918, 0.04, 8.836], [10.036, 4.889, 10.488], [10.15, 5.003, 12.112], [4.21, 8.946, 9.178], [9.634, 3.344, 5.779], [9.035, 6.769, 6.451], [1.346, 0.962, 8.641], [2.084, 3.36, 11.628], [4.918, 1.479, 12.006], [6.416, 5.857, 6.07], [0.468, 8.278, 10.573], [2.049, 9.017, 6.49], [7.114, 1.481, 9.779], [10.226, 0.905, 8.672], [7.214, 6.722, 10.058], [4.352, 7.884, 7.942], [3.193, 3.701, 6.598], [1.551, 6.283, 9.329], [9.081, 3.361, 14.302], [0.735, 9.336, 5.633], [2.998, 8.398, 10.11], [3.59, 3.928, 12.123], [9.304, 1.963, 7.838], [8.137, 0.5, 10.62], [8.743, 6.346, 8.023], [9.842, 10.011, 7.945], [1.535, 8.192, 13.074], [4.4, 3.028, 5.685], [7.943, 9.427, 10.318], [3.531, 5.275, 7.08], [5.316, 3.413, 10.225], [2.144, 1.779, 11.88], [7.236, 1.981, 5.934], [2.794, 10.474, 6.598], [9.833, 9.723, 6.345], [7.792, 6.409, 5.495], [2.144, 9.216, 14.148], [7.894, 0.908, 12.187], [3.943, 6.858, 6.706], [9.657, 0.917, 10.189], [7.516, 4.09, 9.118], [10.152, 6.557, 12.472], [2.828, 7.73, 5.892], [3.059, 2.506, 7.721], [2.815, 0.906, 7.95], [2.647, 8.469, 15.534], [3.91, 3.095, 17.727], [7.489, 2.884, 17.382], [0.581, 2.689, 17.306], [7.462, 8.481, 17.72], [0.418, 5.728, 22.691], [0.367, 7.994, 17.372], [9.068, 4.312, 17.599], [0.239, 1.624, 18.992], [2.17, 8.393, 21.586], [7.417, 5.729, 22.691], [9.223, 4.252, 15.598], [4.306, 5.66, 16.972], [7.419, 6.982, 21.107], [5.742, 2.917, 19.396], [9.168, 8.392, 21.589], [5.61, 3.334, 15.725], [7.416, 4.258, 21.303], [5.665, 3.142, 21.593], [0.417, 9.508, 21.303], [9.166, 4.581, 23.118], [7.419, 0.477, 22.697], [7.416, 1.731, 21.115], [3.478, 9.872, 13.393], [0.418, 0.476, 22.697], [5.672, 9.83, 23.118], [2.168, 4.579, 23.12], [2.09, 4.13, 17.648], [2.105, 2.569, 19.431], [7.42, 9.51, 21.3], [5.624, 8.124, 19.452], [7.439, 6.849, 18.982], [7.837, 2.265, 14.457], [5.663, 1.774, 23.069], [3.35, 2.152, 14.278], [2.166, 7.022, 23.058], [0.38, 6.722, 19.001], [5.668, 7.024, 23.061], [3.916, 5.729, 22.689], [5.75, 4.203, 17.597], [3.914, 4.256, 21.301], [9.166, 9.828, 23.121], [9.169, 1.772, 23.069], [2.129, 9.091, 17.547], [9.27, 8.131, 19.471], [5.588, 9.413, 17.741], [2.165, 1.769, 23.072], [9.328, 9.372, 17.597], [5.665, 4.583, 23.115], [4.05, 1.61, 19.029], [5.696, 5.57, 19.249], [3.898, 8.002, 17.603], [2.166, 3.139, 21.596], [0.417, 6.981, 21.106], [3.918, 6.982, 21.106], [2.17, 9.827, 23.116], [5.478, 8.56, 15.869], [9.17, 7.022, 23.063], [8.975, 0.426, 18.869], [2.098, 8.199, 19.407], [0.417, 1.729, 21.114], [0.39, 5.272, 17.566], [3.57, 10.576, 17.808], [9.166, 3.141, 21.595], [4.039, 6.637, 19.068], [3.915, 1.73, 21.114], [5.67, 8.393, 21.587], [7.396, 5.503, 17.387], [3.92, 0.476, 22.696], [3.922, 9.509, 21.302], [9.104, 5.661, 19.219], [7.288, 1.528, 18.928], [0.418, 4.256, 21.304], [4.221, 7.239, 15.936], [2.319, 5.583, 19.107], [4.135, 4.34, 14.528], [5.434, 8.842, 13.794], [9.035, 10.115, 15.861], [4.446, 6.575, 14.348], [1.187, -0.036, 14.562], [9.191, 2.944, 19.363], [6.584, 1.695, 13.102], [9.421, 0.256, 13.94], [2.314, 4.105, 15.694], [1.527, 2.09, 15.296], [6.048, 0.59, 14.367], [3.414, 1.092, 12.909], [10.302, 2.287, 14.14], [6.029, 3.439, 12.895], [0.777, 10.518, 17.918], [6.557, 1.787, 15.723], [5.683, 0.333, 19.38], [6.47, 0.675, 17.102]]}, "notes_on_the_results": {"known_limit": "Where our DFT code holds a lanthanide's 4f shell in the core, it uses pslibrary's PAW files with an added f projector. That projector was set by agreement with VASP, so a repeat in VASP isn't wholly independent. "}, "run_times": ["melt and quench of 2 cells with the learned potential PET-MAD, 64 runs (164 atoms): 3,037 to 5,929 s each on 4 vCPUs (AMD EPYC, Intel Xeon).", "r²SCAN relaxation in our DFT code, 127 runs (164 atoms): 94 to 840 s each on 16 vCPUs (AMD EPYC, Intel Xeon).", "HSE06 single point in our DFT code, 4 runs (164 atoms): 530 to 1,198 s each on 16 vCPUs (AMD EPYC, Intel Xeon)."]}